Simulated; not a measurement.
{"formula": "YAgSe2", "space_group": "P2_12_12_1", "property": "point defect", "of": {"defect": "interstitial H"}, "method": {"name": "DD-RSH-CAM supercell at one k-point, with the atoms held where r²SCAN left them after a search in PBEsol, and corrected for its size", "program": "VASP 6.6.1, with our DFT code for the band gap and the permittivities, and pydefect 0.10.1 for the correction", "known_error": "Hydrogen's levels were 0.13 eV from measured ones on average in eight semiconductors."}, "notes": ["Charges from +1 to −1 were calculated, in a supercell of 64 atoms whose images lie 10.9 Å apart. There, at one mean-value k-point, away from Γ, VASP relaxed 13 defect structures with PBEsol, and then, with r²SCAN, the best at each charge that the defect held. A relaxation stops, often at its first step in the second functional, once it is predicted to gain under 4 meV more in the first or 8 meV in the second, and that gain is counted. One that runs out of steps may have up to 50 meV left. The size correction (after Kumagai and Oba) uses a static permittivity of 14.6 to 17.3 by axis.", "Only its likeliest places were calculated, so a lower one may have been missed. Only the nearest neighbours are listed, so longer bonds may be left out.", "The remaining notes are on the crystal's structure and ground state.", "A real form can lie above another if it is made at high pressure or temperature. DFT can also misrank two forms, as r²SCAN puts rutile above anatase, and hcp Co above bcc.", "r²SCAN puts Cu's and Ag's filled d levels too high, so such a compound's gap is typically 0.6 to 1.1 eV too narrow, and can close."], "values": {"host_band_gap_eV": 2.32, "stable_charges": [1, -1], "transition_levels": [{"charges": "+1/-1", "above_valence_band_eV": 1.45, "below_conduction_band_eV": 0.87}]}, "structure": {"cell": {"a": 4.243, "b": 6.821, "c": 13.787}, "sites": [["Ag", "4a", 0.005, 0.2051, 0.3743], ["Y", "4a", 0.2302, 0.7055, 0.3725], ["Se", "4a", 0.2305, 0.5905, 0.7262], ["Se", "4a", 0.2349, 0.991, 0.5258]], "relaxed_in": "r²SCAN", "starting_structure": "a calculated one from the Materials Project"}, "ground_state": {"method": "r²SCAN", "program": "our DFT code", "energy_above_hull_meV_per_atom": 10, "magnetic_order": "none"}, "notes_on_the_results": {"notes": ["VASP then ran DD-RSH-CAM on three of the defect's structures and on the perfect cell, with the atoms held. Those are the states that were stable in r²SCAN or might become so, and the hybrid hasn't tested any other charge. The valence-band top is the perfect cell's highest level, moved by r²SCAN's step from its k-point to the true top, and the gap of 2.3 eV is DD-RSH-CAM's by our DFT code. DD-RSH-CAM's share of exact exchange falls from 100% at short range to 13% at long range, which is the inverse of the crystal's electronic permittivity, and is half way between at 0.4 Å.", "As the Fermi level rises through the gap, the defect's charge goes from +1 to −1. (+1/−1) lies 1.45 eV above the valence-band top and 0.87 eV below the conduction-band bottom. It takes more than one electron at once (negative U), and there the charge 0 lies 0.82 eV higher by a hydrogen-like estimate.", "Counting from the valence-band top, the study from r²SCAN's energies, in HSE06's gap of 2.1 eV, has (+1/−1) at 1.11 eV. That puts (+1/−1) 0.94 eV below HSE06's conduction-band bottom.", "At a charge of +1, it has 1 Se at 1.47 Å, and 2 Ag atoms have moved 1.1 to 1.5 Å away from it. At a charge of −1, it has 3 Y at 2.11 to 2.27 Å.", "The remaining notes are on the crystal's structure and ground state.", "The crystal lies 10 meV per atom above another structure of this formula, one built by analogy with a form of YAgTe₂, in space group P-42_1m."]}, "run_times": {"this_property": ["Our DFT code, r²SCAN DFPT permittivity and Born charges with their ground state (16 atoms, 48 k-points, further k-points of its own for the field's response): 81 s on 16 vCPUs (AMD EPYC).", "Our DFT code, RPA@r²SCAN dielectric matrix at one q-point with its ground state (16 atoms, 2 k-points, 1,664 empty bands, 150 eV screening cutoff): 60 s on 16 vCPUs (AMD EPYC).", "Our DFT code, DD-RSH-CAM single point (16 atoms, 24 k-points): 3.5 min on 16 vCPUs (AMD EPYC).", "Our DFT code, DD-RSH-CAM's screened stand-in single point with band energies (16 atoms, 24 k-points, bands at 2 k-points): 4.1 min on 16 vCPUs (AMD EPYC).", "Our DFT code, r²SCAN single point (16 atoms, 24 k-points): 18 s on 4 vCPUs (AMD EPYC).", "Our DFT code, HSE06 single point with band energies (16 atoms, 24 k-points, bands at 2 k-points): 3.4 min on 16 vCPUs (AMD EPYC).", "Our DFT code, r²SCAN single point with band energies (16 atoms, 64 k-points, bands at 4 k-points): 32 s on 4 vCPUs (AMD EPYC).", "Our DFT code, r²SCAN DFPT Γ-point phonons, permittivity and Born charges with their ground state (16 atoms, 48 k-points, further k-points of its own for the field's response): 3.0 min on 16 vCPUs (AMD EPYC).", "pydefect, finite-size charge corrections, 15 runs: 2 to 3 s each on 4 vCPUs (AMD EPYC), summing to 36 s.", "Its runs, timed or not, include those on the perfect crystal, and the semilocal search for the defect's structures."]}}